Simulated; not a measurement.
{"material": "amorphous SiO₂/largely crystalline HfO₂ with an oxide layer of 75% Gd and 25% Dy", "family": "dipole layers between amorphous silica and largely crystalline hafnia", "design": {"dopant": "Dy", "codopant": "Gd", "share": 75}, "added_cations_1e14_per_cm2": {"Dy": 1.81, "Gd": 5.44}, "method": "Learned potentials made this structure. NEP89 quenched the two films, and PET-MAD relaxed them, and then, with every mass set to 25 u, melted the middle of the stack at 5000 K, held it at 3200 K for 4.5 ps, cooled it to 1400 K in 9 ps and then to 100 K, and relaxed it. r²SCAN in VASP at 420 eV (PAW, Γ point, dipole correction) then relaxed it for up to 12 steps, towards 0.12 eV/Å. Atoms tagged 0 stayed where the potentials put them, and those tagged 2 moved as one body. A threshold shift is the vacuum step of a blank, which is the same stack with a layer of HfO₂, less this stack's. The learned potential is poor for open 4f shells, so it melted Y in place of Dy, and only the DFT relaxation tells the two apart. There Dy is trivalent, with its 4f electrons held in the core, so their levels are left out of the gap. The learned potential is poor for open 4f shells, so it melted Y in place of Gd, and only the DFT relaxation tells the two apart. There Gd is trivalent, with its 4f electrons held in the core, so their levels are left out of the gap. Our DFT code has no PAW file of Eu, Gd or Yb with 4f in the core, so VASP calculated these cells. The undoped ones are our DFT code's.", "check_against_measurements": "This method missed its check: for six elements, differences between mean shifts were 0.32 V off, where 0.25 was allowed and predicting no change gives 0.44. That supports a large change's direction, and not its size. The other quantities are unchecked. Measured with Dy alone, in other stacks: about −0.25 V from a 1 nm cap, of which an unknown share reached the interface (Van Elshocht et al., Journal of Vacuum Science and Technology B 27, 209, 2009). Measured with Gd alone, in other stacks: about −0.35 V from a cap of unknown dose, though +0.11 V without the gate's silicon overlayer (Caraveo-Frescas et al., Applied Physics Letters, 2012).", "limits": "There is no silicon channel, gate metal or fixed charge, and the layer was put at the interface by hand. The potentials have no explicit long-range electrostatics. PET-MAD's energies favour large dipoles more than r²SCAN's do, so it probably exaggerates differences between layers. The slab's free faces can set its gap. The melt's height is fixed by an assumed volume for each oxide, which the added thickness mostly repeats.", "note": "This is one small glass. Its step scatters from glass to glass by 0.6 to 1.2 V, depending on the layer, so only the mean of many is a prediction. A state's shares are of its weight inside VASP's PAW spheres, and another division would give other shares.", "caution": "Some of these results are doubtful; see the notes after them.", "zero_of_the_shifts": "The blank only adds HfO₂ to HfO₂, which should shift nothing, yet its vacuum step lies 0.26 ± 0.05 V from that of the stack with no layer, for an unknown cause. So the zero of these shifts is unsure by about that much, and those from the blank were mostly more negative than the measured ones.", "threshold_shift_of_all_cells_V": {"mean": -0.475, "standard_error": 0.069, "cells": 128, "mean_from_the_stack_with_no_layer": -0.21}, "r2SCAN": {"vacuum_step_hafnia_less_silica_eV": -0.841, "slab_gap_eV": 3.781, "highest_filled_state_shares": {"O": 0.92, "Si": 0.0, "Hf": 0.04, "Dy": 0.0, "Gd": 0.03}, "lowest_empty_state_shares": {"O": 0.2, "Si": 0.01, "Hf": 0.62, "Dy": 0.07, "Gd": 0.11}, "threshold_shift_V": -0.511, "largest_force_left_eV_per_angstrom": 0.112, "dopants": {"Dy": {"effective_coordination_number": 4.95, "oxygen_bond_angstrom": 2.225, "share_of_its_oxygens_on_Si": 0.45, "share_of_its_oxygens_on_Hf": 0.55}, "Gd": {"effective_coordination_number": 5.21, "oxygen_bond_angstrom": 2.287, "share_of_its_oxygens_on_Si": 0.37, "share_of_its_oxygens_on_Hf": 0.67}}, "Si_O_Si_bridges": 42, "oxygens_on_one_Si": 11, "O_O_bonds": 0}, "structure_from_the_learned_potentials": {"cell_angstrom": [10.5, 10.5, 29.0], "elements": "O O O O Si O O Si O Si O Si O O O O O Si Si O O Si Si Si O Si O O O Si O O O Si Si O O O Si O Si O O Si O Si O O Si O O O O O Si O O O O O O Si O Si Si O O O Si O O Si O O Hf O O O O O Hf O Hf Hf O O O Hf Hf O Hf Hf O O Hf Hf O O O O O O O O O Hf O O Hf Hf O O O O O O O Hf O O O Hf Hf Hf O Hf Hf O O O Hf O O O Hf O O O Hf O Hf O Hf O Dy O O O Gd Gd Gd Gd O O O O Gd Dy O Gd O O O O", "tags": "11101010110011101010101001111111010100000111000000000001100111001111000111221212221211212222211111112212122121221211212111211122221221122111212211111111111111111111", "positions_angstrom": [[1.003, 8.005, 12.085], [7.803, 8.069, 9.835], [8.572, 4.148, 13.975], [5.884, 2.443, 5.486], [9.412, 2.765, 13.762], [0.564, 1.267, 5.4], [6.052, 2.388, 17.528], [8.22, 1.629, 8.286], [8.764, 5.838, 9.024], [4.36, 4.963, 10.39], [4.979, 0.571, 7.251], [3.121, 4.092, 7.668], [2.976, 2.2, 14.036], [0.897, 9.452, 9.787], [9.41, 9.367, 11.42], [8.508, 2.124, 5.246], [7.455, 8.012, 12.581], [9.2, 8.319, 5.863], [1.639, 8.247, 8.995], [8.0, 7.351, 5.257], [5.609, 0.931, 9.804], [5.835, 0.018, 8.504], [8.411, 8.107, 11.348], [1.862, 1.843, 8.763], [3.276, 1.653, 5.617], [4.545, 7.692, 9.048], [8.514, 1.948, 9.825], [3.27, 4.827, 9.147], [9.457, 6.644, 11.314], [0.681, 6.631, 11.213], [0.466, 2.911, 14.261], [1.002, 6.882, 9.653], [7.012, 6.582, 7.534], [8.741, 5.25, 10.508], [3.934, 6.487, 6.155], [3.152, 8.327, 9.577], [9.583, 1.3, 7.482], [5.411, 6.386, 5.461], [4.66, 1.943, 6.435], [0.157, 7.94, 5.214], [6.974, 6.236, 5.932], [1.15, 0.18, 12.2], [3.16, 1.823, 9.719], [9.822, 2.505, 10.609], [1.915, 0.639, 7.671], [9.534, 1.0, 5.879], [1.792, 3.168, 7.8], [2.84, 7.321, 5.296], [8.152, 7.243, 8.494], [7.395, 0.229, 8.098], [2.162, 9.77, 5.41], [4.149, 7.168, 7.597], [7.429, 4.682, 5.614], [3.195, 5.057, 6.38], [1.643, 8.293, 5.793], [4.469, 1.528, 12.01], [5.042, 6.444, 9.997], [9.048, 9.944, 5.612], [7.467, 2.858, 7.528], [9.859, 4.114, 10.451], [5.162, 3.505, 10.298], [4.47, 1.739, 13.626], [4.41, 3.12, 7.525], [1.981, 0.748, 6.026], [4.587, 1.98, 10.467], [0.628, 1.913, 9.851], [5.545, 8.957, 8.839], [3.593, 6.596, 16.589], [7.337, 3.072, 5.92], [9.196, 7.953, 7.466], [1.437, 8.235, 7.39], [0.534, 9.516, 11.375], [4.138, 3.209, 20.123], [1.71, 5.813, 14.738], [2.319, 0.543, 23.358], [0.566, 6.941, 23.783], [9.316, 2.329, 18.441], [2.322, 9.789, 21.774], [9.176, 9.474, 18.113], [5.82, 9.797, 21.771], [9.318, 0.544, 23.356], [5.819, 7.27, 21.972], [6.327, 6.054, 20.031], [5.819, 0.546, 23.355], [0.685, 7.568, 16.53], [7.126, 0.275, 19.277], [5.819, 2.02, 21.965], [7.161, 9.12, 18.176], [7.57, 8.383, 22.254], [7.57, 4.501, 23.728], [5.819, 5.796, 23.36], [0.571, 3.129, 22.256], [4.07, 4.5, 23.731], [0.671, 3.67, 20.05], [1.662, 5.681, 16.795], [8.716, 5.51, 15.659], [4.116, 5.926, 20.134], [5.572, 6.03, 18.244], [5.572, 7.931, 14.86], [7.062, 10.013, 16.278], [0.569, 4.499, 23.728], [9.32, 7.265, 21.962], [8.037, 5.453, 19.192], [7.572, 6.943, 23.781], [7.727, 7.176, 16.534], [7.57, 3.133, 22.254], [2.319, 7.262, 21.968], [1.984, 6.291, 18.73], [4.068, 8.381, 22.258], [9.145, 3.946, 19.595], [7.57, 9.751, 23.729], [0.568, 9.748, 23.725], [0.724, 8.978, 19.809], [2.319, 2.012, 21.967], [10.058, 9.329, 14.43], [2.704, 9.099, 17.913], [4.067, 6.942, 23.786], [2.653, 4.52, 19.686], [9.32, 2.015, 21.967], [7.124, 7.914, 19.93], [1.073, 0.87, 19.098], [2.644, 10.161, 19.728], [4.069, 3.132, 22.256], [0.822, 7.799, 14.464], [3.914, 8.58, 20.194], [0.641, 9.232, 17.692], [2.319, 5.792, 23.36], [5.819, 4.548, 21.773], [4.069, 1.692, 23.782], [4.071, 9.75, 23.732], [5.755, 1.878, 19.34], [7.568, 1.694, 23.78], [9.317, 9.792, 21.772], [4.185, 0.719, 19.195], [3.792, 7.32, 18.642], [9.32, 4.542, 21.77], [0.569, 1.69, 23.786], [2.308, 3.925, 17.681], [5.704, 6.586, 16.299], [6.641, 5.157, 15.266], [9.319, 5.795, 23.354], [7.485, 2.998, 20.225], [0.57, 8.378, 22.254], [2.322, 4.541, 21.775], [4.174, 9.297, 15.772], [2.289, 9.144, 14.653], [8.727, 1.6, 14.639], [9.561, 2.26, 12.187], [1.014, 0.583, 14.314], [9.42, 0.413, 19.756], [7.923, 8.616, 14.696], [0.741, 2.35, 17.516], [4.953, 0.524, 14.605], [10.22, 4.76, 16.807], [0.879, 0.4, 16.521], [1.22, 5.341, 11.885], [6.758, 1.581, 15.685], [2.166, 4.208, 13.378], [5.299, 8.432, 17.569], [6.334, 4.699, 13.104], [7.423, 4.968, 11.302], [4.099, 4.964, 12.02], [9.421, 6.798, 14.436], [5.65, 2.835, 13.941]]}, "structure_after_r2SCAN": {"cell_angstrom": [10.5, 10.5, 29.0], "elements": "O O O O Si O O Si O Si O Si O O O O O Si Si O O Si Si Si O Si O O O Si O O O Si Si O O O Si O Si O O Si O Si O O Si O O O O O Si O O O O O O Si O Si Si O O O Si O O Si O O Hf O O O O O Hf O Hf Hf O O O Hf Hf O Hf Hf O O Hf Hf O O O O O O O O O Hf O O Hf Hf O O O O O O O Hf O O O Hf Hf Hf O Hf Hf O O O Hf O O O Hf O O O Hf O Hf O Hf O Dy O O O Gd Gd Gd Gd O O O O Gd Dy O Gd O O O O", "tags": "11101010110011101010101001111111010100000111000000000001100111001111000111221212221211212222211111112212122121221211212111211122221221122111212211111111111111111111", "positions_angstrom": [[1.061, 7.996, 12.01], [7.813, 8.01, 9.859], [8.825, 4.544, 13.932], [5.884, 2.443, 5.486], [9.708, 3.199, 13.706], [0.564, 1.267, 5.4], [6.571, 3.161, 17.256], [8.22, 1.629, 8.286], [8.87, 5.856, 8.884], [4.389, 5.041, 10.32], [4.979, 0.571, 7.251], [3.121, 4.092, 7.668], [3.172, 2.538, 13.969], [0.618, 9.282, 9.718], [9.308, 9.182, 11.652], [8.508, 2.124, 5.246], [7.437, 7.508, 12.528], [9.2, 8.319, 5.863], [1.598, 8.217, 8.982], [8.0, 7.351, 5.257], [5.61, 0.974, 9.774], [5.835, 0.018, 8.504], [8.421, 7.859, 11.356], [1.862, 1.843, 8.763], [3.276, 1.653, 5.617], [4.504, 7.758, 9.03], [8.56, 1.949, 9.842], [3.275, 4.879, 9.11], [9.561, 6.544, 11.201], [0.778, 6.579, 11.188], [0.729, 3.372, 14.291], [1.151, 6.782, 9.635], [7.012, 6.582, 7.534], [8.9, 5.166, 10.306], [3.934, 6.487, 6.155], [3.117, 8.45, 9.527], [9.583, 1.3, 7.482], [5.411, 6.386, 5.461], [4.66, 1.943, 6.435], [0.157, 7.94, 5.214], [6.974, 6.236, 5.932], [1.063, 0.214, 11.944], [3.17, 1.875, 9.724], [9.926, 2.536, 10.54], [1.915, 0.639, 7.671], [9.534, 1.0, 5.879], [1.792, 3.168, 7.8], [2.84, 7.321, 5.296], [8.152, 7.243, 8.494], [7.395, 0.229, 8.098], [2.162, 9.77, 5.41], [4.149, 7.168, 7.597], [7.429, 4.682, 5.614], [3.195, 5.057, 6.38], [1.643, 8.293, 5.793], [4.606, 1.721, 11.984], [5.054, 6.53, 9.957], [9.048, 9.944, 5.612], [7.467, 2.858, 7.528], [10.049, 4.09, 10.121], [5.178, 3.598, 10.194], [4.688, 2.151, 13.552], [4.41, 3.12, 7.525], [1.981, 0.748, 6.026], [4.627, 2.076, 10.415], [0.636, 1.795, 9.796], [5.556, 8.972, 8.843], [3.909, 7.258, 16.311], [7.337, 3.072, 5.92], [9.196, 7.953, 7.466], [1.437, 8.235, 7.39], [0.42, 9.45, 11.33], [4.775, 3.918, 19.758], [1.976, 6.285, 14.612], [2.944, 1.221, 22.96], [1.191, 7.619, 23.384], [9.898, 2.979, 17.897], [2.947, 10.467, 21.376], [9.606, 10.075, 17.982], [6.444, 10.475, 21.372], [9.943, 1.222, 22.958], [6.444, 7.948, 21.573], [6.778, 6.697, 19.703], [6.444, 1.224, 22.957], [1.059, 8.137, 16.384], [7.457, 0.893, 18.814], [6.444, 2.698, 21.567], [7.606, 9.674, 17.82], [8.195, 9.061, 21.856], [8.194, 5.179, 23.329], [6.443, 6.474, 22.961], [1.195, 3.807, 21.858], [4.695, 5.178, 23.333], [1.256, 4.256, 19.666], [2.015, 6.288, 16.64], [8.968, 6.012, 15.6], [4.608, 6.616, 19.902], [5.912, 6.626, 17.953], [5.853, 8.498, 14.581], [7.574, 10.512, 15.954], [1.194, 5.177, 23.329], [9.944, 7.943, 21.563], [8.373, 5.932, 18.86], [8.197, 7.621, 23.383], [8.048, 7.747, 16.3], [8.195, 3.811, 21.855], [2.944, 7.94, 21.57], [2.469, 6.865, 18.517], [4.693, 9.059, 21.86], [9.79, 4.639, 18.992], [8.194, 10.429, 23.331], [1.192, 10.426, 23.327], [1.421, 9.364, 19.598], [2.944, 2.69, 21.568], [10.309, 9.706, 14.25], [3.166, 9.695, 17.612], [4.692, 7.62, 23.388], [3.211, 5.136, 19.34], [9.945, 2.693, 21.568], [7.669, 8.504, 19.536], [1.455, 1.278, 18.757], [3.194, 10.799, 19.371], [4.693, 3.81, 21.858], [1.087, 8.222, 14.338], [4.547, 9.303, 19.816], [1.038, 9.773, 17.63], [2.943, 6.47, 22.962], [6.443, 5.226, 21.374], [4.693, 2.37, 23.384], [4.695, 10.428, 23.333], [6.254, 2.56, 19.014], [8.193, 2.372, 23.382], [9.941, 10.47, 21.373], [4.606, 1.486, 18.779], [4.235, 7.962, 18.392], [9.945, 5.22, 21.372], [1.194, 2.368, 23.387], [2.791, 4.54, 17.329], [5.994, 7.189, 16.039], [6.954, 5.694, 15.139], [9.944, 6.473, 22.955], [8.258, 3.426, 19.802], [1.195, 9.056, 21.855], [2.946, 5.219, 21.377], [4.308, 9.746, 15.509], [2.547, 9.544, 14.249], [9.075, 1.949, 14.483], [9.891, 2.587, 12.155], [1.182, 0.961, 14.01], [9.61, 1.33, 19.412], [8.186, 9.051, 14.39], [1.371, 2.762, 17.092], [5.238, 0.994, 14.554], [10.485, 5.468, 16.931], [1.355, 0.769, 16.209], [1.252, 5.268, 11.866], [7.099, 2.1, 15.469], [2.485, 4.583, 13.401], [5.713, 9.009, 17.242], [6.598, 5.253, 12.959], [7.601, 4.814, 11.1], [4.166, 5.149, 11.937], [9.725, 7.169, 14.306], [5.804, 3.327, 13.774]]}, "notes_on_the_results": {"known_limit": "Where our DFT code holds a lanthanide's 4f shell in the core, it uses pslibrary's PAW files with an added f projector. That projector was set by agreement with VASP, so a repeat in VASP isn't wholly independent. "}, "run_times": ["melt and quench of 2 cells with the learned potential PET-MAD, 64 runs (164 atoms): 1,963 to 4,196 s each on 4 vCPUs (AMD EPYC, Intel Xeon).", "r²SCAN relaxation in VASP, 128 runs (164 atoms): 984 to 3,728 s each on 16 vCPUs (AMD EPYC, Intel Xeon).", "HSE06 single point in VASP, 4 runs (164 atoms): 1,331 to 1,927 s each on 16 vCPUs (AMD EPYC, Intel Xeon)."]}